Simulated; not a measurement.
{"property": "hyperfine couplings of a paramagnetic defect, as ESR and ENDOR would see them", "host": "tetragonal SrTiO₃", "formula": "SrTiO3", "defect": "Co on a site of Ti", "symbol": "Co_Ti", "charge": -2, "spin_S": "3/2", "method": "Every coupling is calculated by DFT, and not measured, in the plane-wave PAW program VASP 6.6.1 (a patched build), with the tensors as in Szász, Hornos, Marsman and Gali (Phys. Rev. B 88, 075202). Each is under its method's name: the screened hybrid HSE06; DD-PBE0, an unscreened hybrid with a share of 1/ε∞ = 0.177 of exact exchange (with ε∞ from r²SCAN in our DFT code); the meta-GGA r²SCAN; or the GGA PBEsol. With less exact exchange a trapped carrier tends to spread further. The cell has 130 sites, on r²SCAN's lattice from our DFT code, with the Γ point alone, a cutoff of 400 eV and the PAW files Co_pv, O, Sr_sv_GW and Ti_sv. The starting structure and the spin came from an earlier search over sites, shapes and spins, in r²SCAN and HSE06 in our DFT code. HSE06 relaxed it at that spin, aiming at forces under 0.05 eV/Å. Each method was then made self-consistent at that one structure and spin, from HSE06's orbitals. The contact term includes VASP's perturbative term for the core's polarisation at Co, O and Ti, which VASP finds with a GGA's potential in every method. No zero-field splitting is given, since this method can't give one for spins on heavier atoms or on separate anions. The calculation is scalar-relativistic, with no spin–orbit coupling, and so has no g shift and no orbital term. It has no vibrations either. Nuclear spins, moments and abundances are from EasySpin's table, after Stone (IAEA INDC(NDS)-0658 and 0650).", "lab_check": "For transition-metal guests' own nuclei, the method missed its check against 28 measured couplings: HSE06's median error in a coupling's size was 39%, with 8 within 30%. DD-PBE0's was 39%, r²SCAN's 51% and PBEsol's 48%. Even the 16 d³ and d⁵ ions of V to Fe, which have little orbital moment, were all too small in size in HSE06, by 30 to 57%. The 5 d⁷ and d⁸ ions of Co, Ni and Cu, whose orbital term is left out, were all too large, by 15 to 216%. For nuclei other than transition-metal guests' own, the method passed its check against 73 measured couplings of 45 centres: HSE06's median error in a coupling's size was 7%, with 65 within 30%. DD-PBE0's was 7%, r²SCAN's 10% and PBEsol's 19%. HSE06's median error in 16 measured quadrupole couplings' sizes was 8%, and 58 of 71 centres had the point group of their source's model. Signs weren't checked, and many of the measured values were read from abstracts or from others' tables. Another 8 measured centres have no finished calculation.", "known_error": "In tests in HSE06 on a few centres, the largest coupling of the atom with the most spin changed by up to 7% in a cell twice as large (5 centres, in SiC, AlN, Si₃N₄ and HfO₂), by up to 3% with a higher cutoff and finer grids (9 centres), and by under 1% when relaxed further (10). In the first two of those tests, weaker couplings changed by up to 11% and 6%. All of those were at the Γ point. For five more centres in smaller cells of InGaZnO₄, In₂O₃ and ZnO, three of them at a mean-value point, the higher cutoff and finer grids changed none by over 4%. In narrower gaps the spin reaches further, and the errors are larger: for Se⁺ in Si, in PBEsol, 512 sites on a mesh changed the nearest Si's coupling by about 20%, and a weaker one by over a factor of two. Each PAW file was tested on a few small radicals or free ions, against all-electron X2C in PySCF in the same functional, with the coupling's operator by our own code. Each isotope below has VASP's error in a for the worst test with s-like spin, and for the worst with pure p or d spin, whose a comes from polarisation alone, where there was such a test. Those errors are percentages of the all-electron HSE06 value, and a positive one lies on the side away from zero. With p or d spin, much of r²SCAN's and PBEsol's difference from HSE06 in a is this error in the core's treatment, so b and the atoms' spins compare the functionals more fairly. The field gradients weren't tested in that way. Quadrupole couplings of B, Zn, Ga, Ge and In may be somewhat off. Searching 47 defects again, with three times the random moves, found a state that was over 0.1 eV lower at 5 of their 154 stable charges (3%), all in oxides.", "definitions": "Couplings are for H = S·A·I, with the state's whole spin S, and include the sign of the isotope's magnetic moment. The isotropic part a is the contact term. The axial part b is half of the dipolar principal value of largest size, so an axial tensor has a + 2b along its axis and a − b across it. At g = 2, 28.0 MHz splits a line by 1 mT. Vzz is the electric field gradient's principal value of largest size, and η is |Vxx − Vyy|/|Vzz|. In the methods other than HSE06, b and Vzz are from the principal values whose axes lie nearest to HSE06's. An atom's spin is the net spin, in electrons, of all the space that is nearer to it than to any other atom, so a vacancy's is shared among its neighbours. The parts by angular momentum are those within its PAW sphere, which misses much of a diffuse orbital and can take in some of a neighbour's. Places are in Å from the defect's middle. They and the axes are in the Cartesian frame of the primitive cell below. A small v is a vacancy.", "notes": ["Spin lies in the d shell of Co. Except in high-spin d⁵ and octahedral d³, the missing orbital term can change its couplings by up to a factor of three, or even their sign.", "In the search for starts, HSE06's perfect cell of this host gained energy by distorting, so some of the distortion here may be the host's own."], "structure_in_HSE06": {"in_words": "One Co lies on a 6-fold site of Ti, with 6 O at 2.05 Å.", "atoms_as_element_x_y_z_spin": ["Co 0.00 0.00 0.00 2.72", "O -1.32 1.57 -0.01 0.04", "O 1.32 -1.57 0.01 0.04", "O -0.03 -0.03 2.05 0.04", "O -1.56 -1.34 -0.02 0.04", "O 0.03 0.02 -2.05 0.04", "O 1.56 1.34 0.02 0.04", "Sr 0.00 -2.73 1.94 0.00", "Sr 0.00 2.73 -1.94 0.00", "Sr -2.74 0.01 1.95 0.00", "Sr 0.01 2.74 1.95 0.00", "Sr 2.74 -0.01 -1.95 0.00", "Sr -0.01 -2.73 -1.95 0.00", "Sr 2.76 0.00 1.95 0.00", "Sr -2.76 0.00 -1.96 0.00"]}, "spin_on_all_atoms_by_element": {"HSE06": {"Co": 2.72, "O": 0.23, "Sr": -0.01, "Ti": 0.06}, "DD-PBE0": {"Co": 2.69, "O": 0.26, "Sr": -0.01, "Ti": 0.06}, "r²SCAN": {"Co": 2.68, "O": 0.31, "Sr": -0.01, "Ti": 0.02}, "PBEsol": {"Co": 2.59, "O": 0.45, "Sr": -0.01, "Ti": -0.03}}, "isotopes": {"⁵⁹Co": {"I": "7/2", "γ/2π_MHz/T": 10.077, "Q_barn": 0.42, "natural_abundance_percent": 100.0, "tests_on_radicals": {"with pure d spin": {"all_electron_a_in_HSE06_MHz": -307, "VASP's_error_percent": {"HSE06": 6, "r²SCAN": 34, "PBEsol": 7}}}}, "¹⁷O": {"I": "5/2", "γ/2π_MHz/T": -5.774, "Q_barn": -0.0256, "natural_abundance_percent": 0.038, "tests_on_radicals": {"with s-like spin": {"all_electron_a_in_HSE06_MHz": -275, "VASP's_error_percent": {"HSE06": 3, "r²SCAN": 15, "PBEsol": 6}}, "with pure p spin": {"all_electron_a_in_HSE06_MHz": -58.8, "VASP's_error_percent": {"HSE06": 5, "r²SCAN": 69, "PBEsol": 19}}, "VASP's_error_in_b_in_HSE06_percent": 2}}, "⁴⁷Ti": {"I": "5/2", "γ/2π_MHz/T": -2.404, "Q_barn": 0.302, "natural_abundance_percent": 7.44, "tests_on_radicals": {"with pure d spin": {"all_electron_a_in_HSE06_MHz": 54.8, "VASP's_error_percent": {"HSE06": 21, "r²SCAN": -7}}, "with s-like spin": {"all_electron_a_in_HSE06_MHz": -40.1, "VASP's_error_percent": {"HSE06": -18, "r²SCAN": 28, "PBEsol": -20}}, "VASP's_error_in_b_in_HSE06_percent": 6}}}, "about_the_shells": "No symmetry was imposed on the runs. The approximate point group has those of the crystal's operations that keep the nearby atoms within 0.07 Å (0.2 Å in a flexible network, if its bonds match), and the main spins and their couplings within 15%, in HSE06 or on a mesh if one was run. Spins and tensors are averaged over it, since the supercell and its k-point often have less symmetry than the defect. Where they split like nuclei by more than that, the group found is too low. A shell is the nuclei of one element that lie about as far from the defect's middle and whose principal values match within about 5% of the largest, by symmetry or by chance. Its values are their mean, and its place, neighbours and axis are those of one of them. Only the defect's own atoms, those with the most spin and the most strongly coupled are given, and none that lies nearly as close to the defect's image in the next cell. The values are for one frozen structure, whose spin can be gathered on fewer atoms than ESR finds. A real centre that hops or tunnels between like distortions shows their average, and one on another of the host's sites may differ.", "approximate_point_group": "Ci", "shells": [{"nucleus": "⁵⁹Co", "count": 1, "role": "the defect's own and the one with the most spin in HSE06", "place_Å": "0.00 0.00 0.00", "neighbours": "6 O at 2.05 Å", "spin_on_each_atom": {"HSE06": 2.724, "DD-PBE0": 2.692, "r²SCAN": 2.676, "PBEsol": 2.586}, "spin_in_its_sphere_in_HSE06": {"s": 0.006, "p": 0.01, "d": 2.701}, "isotropic_a_MHz": {"HSE06": -170, "DD-PBE0": -164, "r²SCAN": -150, "PBEsol": -145}, "core's_part_of_a_in_HSE06_MHz": -233, "axial_b_MHz": {"HSE06": 30.6, "DD-PBE0": 32.0, "r²SCAN": 29.1, "PBEsol": 35.4}, "principal_values_in_HSE06_MHz": [-219, -182, -109], "axis_of_b_in_HSE06": "0.83 -0.22 0.51", "quadrupole_coupling_eQVzz/h_MHz": {"HSE06": 112, "DD-PBE0": 116, "r²SCAN": 106, "PBEsol": 124}, "η_in_HSE06": 0.62}, {"nucleus": "¹⁷O", "count": 6, "place_Å": "-0.03 -0.03 2.05", "from_the_nearest_atom_with_the_most_spin_Å": 2.05, "neighbours": "1 Ti at 1.81 Å, 1 Co at 2.05 Å and 4 Sr at 2.70 to 2.79 Å", "spin_on_each_atom": {"HSE06": 0.036, "DD-PBE0": 0.042, "r²SCAN": 0.05, "PBEsol": 0.07}, "spin_in_its_sphere_in_HSE06": {"s": 0.005, "p": 0.028}, "isotropic_a_MHz": {"HSE06": -15.9, "DD-PBE0": -16.2, "r²SCAN": -17.7, "PBEsol": -17.4}, "core's_part_of_a_in_HSE06_MHz": 1.44, "axial_b_MHz": {"HSE06": -2.1, "DD-PBE0": -2.25, "r²SCAN": -2.43, "PBEsol": -2.89}, "principal_values_in_HSE06_MHz": [-20.1, -14.2, -13.3], "axis_of_b_in_HSE06": "0.03 0.00 1.00", "quadrupole_coupling_eQVzz/h_MHz": {"HSE06": -0.66, "DD-PBE0": -0.67, "r²SCAN": -0.75, "PBEsol": -0.78}, "η_in_HSE06": 0.36}, {"nucleus": "⁴⁷Ti", "count": 4, "place_Å": "0.01 0.02 3.86", "from_the_nearest_atom_with_the_most_spin_Å": 3.86, "neighbours": "6 O at 1.81 to 2.05 Å", "spin_on_each_atom": {"HSE06": 0.009, "DD-PBE0": 0.009, "r²SCAN": 0.006, "PBEsol": 0.002}, "spin_in_its_sphere_in_HSE06": {"s": 0.001, "p": 0.001, "d": 0.01}, "isotropic_a_MHz": {"HSE06": -1.15, "DD-PBE0": -1.25, "r²SCAN": -1.58, "PBEsol": -1.91}, "core's_part_of_a_in_HSE06_MHz": 0.21, "axial_b_MHz": {"HSE06": -0.21, "DD-PBE0": -0.22, "r²SCAN": -0.23, "PBEsol": -0.3}, "principal_values_in_HSE06_MHz": [-1.56, -0.98, -0.91], "axis_of_b_in_HSE06": "-0.01 0.04 1.00", "quadrupole_coupling_eQVzz/h_MHz": {"HSE06": -19.4, "DD-PBE0": -19.1, "r²SCAN": -18.4, "PBEsol": -17.8}, "η_in_HSE06": 0.29}, {"nucleus": "⁴⁷Ti", "count": 2, "place_Å": "2.72 -2.72 -0.02", "from_the_nearest_atom_with_the_most_spin_Å": 3.85, "neighbours": "6 O at 1.82 to 2.05 Å", "spin_on_each_atom": {"HSE06": 0.011, "DD-PBE0": 0.011, "r²SCAN": 0.007, "PBEsol": 0.004}, "spin_in_its_sphere_in_HSE06": {"s": 0.001, "p": 0.001, "d": 0.011}, "isotropic_a_MHz": {"HSE06": -1.07, "DD-PBE0": -1.21, "r²SCAN": -1.54, "PBEsol": -1.83}, "core's_part_of_a_in_HSE06_MHz": 0.23, "axial_b_MHz": {"HSE06": -0.21, "DD-PBE0": -0.23, "r²SCAN": -0.24, "PBEsol": -0.3}, "principal_values_in_HSE06_MHz": [-1.49, -0.91, -0.83], "axis_of_b_in_HSE06": "0.79 -0.61 -0.05", "quadrupole_coupling_eQVzz/h_MHz": {"HSE06": -18.3, "DD-PBE0": -18.0, "r²SCAN": -17.4, "PBEsol": -16.8}, "η_in_HSE06": 0.4}], "agreement_between_methods": {"about": "Each is against HSE06. The overlap is 1 − Σ|s − s′|/Σ(|s| + |s′|) over all atoms, and is 1 where their spins are the same. The counts and the mean are over the shells above that have a principal value of 5 MHz or more in HSE06, and the mean is of the changes' sizes, in the principal value whose axis lies nearest to that of HSE06's largest.", "DD-PBE0": {"overlap_of_the_atoms'_spins": 0.99, "shells_with_the_same_sign_of_a": "2 of 2", "same_strongest_shell": true, "mean_change_in_the_largest_principal_value_percent": 4}, "r²SCAN": {"overlap_of_the_atoms'_spins": 0.97, "shells_with_the_same_sign_of_a": "2 of 2", "same_strongest_shell": true, "mean_change_in_the_largest_principal_value_percent": 15}, "PBEsol": {"overlap_of_the_atoms'_spins": 0.93, "shells_with_the_same_sign_of_a": "2 of 2", "same_strongest_shell": true, "mean_change_in_the_largest_principal_value_percent": 15}}, "host_crystal": {"space_group": "I4/mcm", "primitive_cell_Å": ["-5.5178 0.0000 0.0000", "0.0000 -5.5178 0.0000", "2.7589 2.7589 3.9129"], "supercell_matrix": [[-2, 1, 0], [-1, -1, 1], [2, 1, 3]], "nearest_image_Å": 12.3}, "run_times": ["a rough start in PBEsol or PBEsol+U, an HSE06 relaxation, and the couplings in HSE06 and then in the three other methods, in VASP (130 atoms): 15,370 s on 16 vCPUs (AMD EPYC)."]}